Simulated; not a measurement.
{"formula": "UCo4B4", "space_group": "P4_2/nmc", "property": "relaxed structure and formation energy", "method": {"name": "r²SCAN", "program": "dft", "known_error": "On compounds of Pa to Cm in our tests, with or without rVV10, it missed over 50 measured formation enthalpies by 0.07 to 0.08 eV per atom and 147 volumes by 2.2% on average."}, "notes": ["A learned potential took the relaxation's first steps, and DFT finished it. No distortion of lower symmetry was looked for, except any that an order of spins or orbitals brings, so the crystal may be unstable against one.", "The values with spin–orbit coupling rest on a further run, with no atom moved and the spins started along c. All the others leave it out. With Pa to Cm we haven't tested the coupling's effect on the formation energy, which can differ much between functionals.", "The hull is built from a list of measured and predicted phases of these elements, in the same method. Most of those were relaxed by a learned potential and then loosely by DFT, which in a few left the potential's cell as it was.", "In our tests the cohesive energies of 22 transition metals missed by 0.4 eV per atom on average, and a compound carries its elements' errors in proportion.", "In our tests the cohesive energies of Th to Cm missed by up to 1 eV per atom.", "The states at the Fermi level are averaged over about 0.1 eV.", "Our list of phases has no other structure of this formula, so none was compared.", "r²SCAN puts the magnetic metals Cr, Fe and Co too low in energy beside many of their compounds, so one that has been made can seem unstable, most of all where that element is among its competing phases. In our tests, the formation energies of CoSb, Co₂P, Zr₂Co, HfCo₂, FeGe, FeSi and Cr₃Si lay about 0.1 to 0.2 eV per atom above measured ones, but those of Pt's alloys with Cr or Fe (CrPt₃, FePt, FePt₃ and Fe₃Pt) lay about as far below.", "A partly filled 5f shell has several states in r²SCAN, and a calculation can end in one that is up to 0.1 eV per atom above the lowest, with another gap and another ranking of the magnetic orders. In our tests, r²SCAN's volumes for metals with moments on uranium ran from 4% too small to 7% too large.", "The moments on uranium are the spins alone, without the orbital moment, which opposes the spin and is usually as large or larger. The real moments on uranium, and their order, may be quite different, and in many such metals they vanish.", "Uranium has no stable isotope, so this crystal is radioactive.", "DFT can miss strong correlation in the 5f bands of uranium, so the real states at the Fermi level may be quite different.", "r²SCAN can give a metal moments that are too large, or that the real one lacks, and can choose the wrong order."], "caution": "Some of these results are doubtful; see the notes after them.", "structure": {"origin_choice": 2, "cell": {"a": 5.021, "c": 6.966}, "sites": [["U", "2a", 0.75, 0.25, 0.75], ["Co", "8g", 0.25, 0.5037, 0.6157], ["B", "8g", 0.25, 0.0769, 0.9099]], "relaxed_in": "r²SCAN", "before_relaxation": {"source": "a measured one from the Crystallography Open Database", "space_group": "P4_2/nmc", "origin_choice": 2, "cell": {"a": 5.097, "c": 7.037}, "sites": [["U", "2a", 0.75, 0.25, 0.75], ["Co", "8g", 0.25, 0.503, 0.616], ["B", "8g", 0.25, 0.08, 0.9]]}}, "values": {"formation_energy_eV_per_atom": -0.341, "energy_above_hull_meV_per_atom": 18, "cohesive_energy_eV_per_atom": 5.8, "band_gap_eV": 0.0, "states_at_fermi_level_per_eV_per_atom": 0.41, "unenhanced_sommerfeld_coefficient_mJ_per_K2_per_mol_of_atoms": 0.97, "density_g_per_cm3": 9.78, "volume_Å3_per_atom": 9.75, "magnetic_order": "ferrimagnetic", "kind_of_order_is_decided_in_this_method": false, "net_moment_μB_per_formula_unit": 1.53, "formation_energy_with_spin_orbit_eV_per_atom": -0.354, "band_gap_with_spin_orbit_eV": 0.0, "states_at_fermi_level_with_spin_orbit_per_eV_per_atom": 0.52, "dimensions_of_bonding": 3, "is_polar": false, "nearest_neighbours_Å": {"B–B": 1.74, "Co–B": 2.06, "U–Co": 2.83}, "neighbours": {"U": "12 Co (4 at 2.83 and 8 at 2.97 Å) and 12 B at 2.88 Å", "Co": "5 B (2 at 2.06, 1 at 2.09 and 2 at 2.11 Å), 4 Co (1 at 2.47, 1 at 2.55 and 2 at 2.56 Å) and 3 U (1 at 2.83 and 2 at 2.97 Å)", "B": "1 B at 1.74 Å, 5 Co (2 at 2.06, 1 at 2.09 and 2 at 2.11 Å) and 3 U at 2.88 Å"}, "lowest_mixture_of_other_formulas": [{"formula": "UCo3B2", "space_group": "P6/mmm", "share_of_atoms": 0.5, "formation_energy_eV_per_atom": -0.355, "structure_is_from": "the Materials Project"}, {"formula": "CoB", "space_group": "Pnma", "share_of_atoms": 0.333, "formation_energy_eV_per_atom": -0.287, "structure_is_from": "the Materials Project"}, {"formula": "UCoB4", "space_group": "Pbam", "share_of_atoms": 0.167, "formation_energy_eV_per_atom": -0.514, "structure_is_from": "the Materials Project"}], "energy_above_that_mixture_meV_per_atom": 18}, "measured": ["Measured at an unlisted temperature: a = 5.097 Å and c = 7.037 Å (Izvestiya Akademii Nauk SSSR, Neorganicheskie Materialy 14, 469, 1978; COD 1511719). The relaxed volume is 3.9% smaller. In the measured cell, the relaxed fractional coordinates put every atom within 0.08 Å of its measured place.", "Measured: density 9.39 g/cm³ (CeCo4B4 type, X-ray diffraction).", "Measured: volume 10.16 Å³/atom (diffraction)."], "notes_on_the_results": {"notes": ["The formation energy is relative to α-U, ferromagnetic fcc Co (lower in r²SCAN than its usual form) and α-rhombohedral B.", "The relaxed crystal is itself among the listed phases, one from the Materials Project, and the Materials Project or the COD lists a sample in its space group.", "The magnetic order is undecided, since the lowest states are too close to rank with confidence.", "In its magnetic order, a distortion strains the crystal by up to 0.7% and shifts atoms by up to 0.10 Å, which is averaged out in the structure that is given."]}, "run_times": {"relaxation_and_ground_state": ["r²SCAN single point, 2 runs (18 atoms): 18 s (256 k-points, light settings) and 44 s (64 k-points, spin-polarised) on 4 vCPUs (AMD EPYC).", "r²SCAN single point, 75 runs (spin-polarised): from 24 s to 9.2 min (both of those: 18 atoms, 256 k-points, light settings) on 16 vCPUs, summing to 4.1 h.", "r²SCAN single point, 9 runs (18 atoms, 256 k-points, spin-polarised, light settings): 4.3 to 6.8 min each on 32 vCPUs (AMD EPYC), summing to 51 min.", "r²SCAN relaxation, 18 runs: from 95 s (18 atoms, 216 k-points, 9 steps) to 71 min (18 atoms, 216 k-points, spin-polarised, 25 steps) on 16 vCPUs, summing to 2.8 h.", "r²SCAN relaxation, with its SCF unconverged (18 atoms, 216 k-points, spin-polarised, 18 steps): 24 min on 16 vCPUs (AMD EPYC).", "r²SCAN single point with band energies (18 atoms, 500 k-points, bands at 372 k-points, spin-polarised): 8.0 min on 16 vCPUs (AMD EPYC).", "r²SCAN single point with density of states (18 atoms, 108 k-points, 864-point k-mesh for the density of states, spin-polarised): 2.3 min on 16 vCPUs (AMD EPYC).", "r²SCAN+SOC single point with density of states (18 atoms, 108 k-points, 864-point k-mesh for the density of states): 20 min on 16 vCPUs (AMD EPYC).", "Together these used 152 vCPU-hours."]}}